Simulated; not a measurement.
{"formula": "SrMoO4", "space_group": "I4_1/a", "property": "point defect", "of": {"defect": "Sr vacancy"}, "method": {"name": "r²SCAN supercell at one k-point, searched from several starting structures in PBEsol, corrected for its size, and set against HSE06's band edges", "program": "VASP 6.6.1, with our DFT code for the band edges and the permittivity, and pydefect 0.10.1 for the correction", "known_error": "This sort of defect wasn't checked systematically, but donors' levels deeper than 0.1 eV were 0.4 eV from measured ones on average, and anion vacancies' 0.6 eV, and localised holes were up to 0.8 eV too deep; formation energies were 0.5 eV off for Schottky and Frenkel pairs, nearly all in halides, and a like calculation of neutral oxygen vacancies was 0.8 eV off."}, "notes": ["Charges from +4 to −2 were calculated, in a supercell of 60 atoms whose images lie 10.4 Å apart. There, at one mean-value k-point, away from Γ, VASP relaxed 42 defect structures with PBEsol, and then, with r²SCAN, the best at each charge that the defect held. A relaxation stops, often at its first step in the second functional, once it is predicted to gain under 4 meV more in the first or 8 meV in the second, and that gain is counted. One that runs out of steps may have up to 50 meV left. The size correction (after Kumagai and Oba) uses a static permittivity of 7.9 to 9.9 by axis.", "The remaining notes are on the crystal's structure and ground state.", "In a wide-gap oxide of Ti, V, Nb, Ta, Mo or W, the gap in r²SCAN is typically 0 to 15% below the measured edge of absorption, by our tests."], "caution": "Some of these results are doubtful; see the notes after them.", "values": {"host_band_gap_eV": 5.25, "stable_charges": [4, 2, 1, 0, -1, -2], "further_charges_may_be_stable": true, "transition_levels": [{"charges": "+4/+2", "above_valence_band_eV": null, "below_conduction_band_eV": null}, {"charges": "+2/+1", "above_valence_band_eV": 0.48, "below_conduction_band_eV": 4.77}, {"charges": "+1/0", "above_valence_band_eV": 0.89, "below_conduction_band_eV": 4.36}, {"charges": "0/-1", "above_valence_band_eV": null, "below_conduction_band_eV": null}, {"charges": "-1/-2", "above_valence_band_eV": 1.48, "below_conduction_band_eV": 3.77, "kind": "hole localised at the defect"}], "formation_energy_with_fermi_level_at_valence_band_top_eV": {"+4": null, "+3": null, "+2": 3.01, "+1": 3.48, "0": 4.37, "-1": 5.54, "-2": 7.02}, "formation_energy_with_fermi_level_in_mid_gap_eV": 1.77, "growth_for_these_energies": {"favours_the_defect": "most", "chemical_potentials_from_elements_at_0_K_eV": {"Sr": -7.25}, "in_equilibrium_with": ["O₂ gas at 1000 K and 1 bar", "solid MoO₃ from the Materials Project"]}, "opposite_growth": {"chemical_potentials_from_elements_at_0_K_eV": {"Sr": -2.61}, "in_equilibrium_with": ["solid Sr₃MoO₆ (structure by analogy)", "solid Sr₄Mo₃O₁₀ (structure by analogy)"], "adds_to_formation_energy_eV": 4.65}, "unpaired_electrons": {"+4": 0, "+2": 0, "+1": 1, "0": 0, "-1": 1, "-2": 0}, "capture_of_a_carrier": {"charge_before": -1, "captures": "electron", "zero_phonon_line_eV": 3.77, "relaxation_energy_eV": 1.37, "mean_phonon_energy_meV": 63, "huang_rhys_factor": 21.6, "classical_barrier_to_nonradiative_capture_eV": 1.05, "emission_peak_if_radiative_eV": 2.4, "emission_width_at_300_K_eV": 0.76}}, "structure": {"origin_choice": 2, "cell": {"a": 5.411, "c": 11.984}, "sites": [["Sr", "4a", 0, 0.25, 0.125], ["Mo", "4b", 0, 0.25, 0.625], ["O", "16f", 0.1379, 0.0137, 0.7065]], "relaxed_in": "r²SCAN", "starting_structure": "a measured one from the Crystallography Open Database"}, "ground_state": {"method": "r²SCAN", "program": "our DFT code", "energy_above_hull_meV_per_atom": 0, "magnetic_order": "none"}, "notes_on_the_results": {"notes": ["Aligned by the mean electrostatic potential, HSE06's valence-band top lies 0.71 eV below r²SCAN's, and its conduction-band bottom 0.38 eV above r²SCAN's, whose gap is 4.15 eV with the supercell's settings. Unless it is said below, a deep level stays put while those edges move, so its depth changes by that edge's shift.", "A charge between +4 and +2 may be stable too. The level (0/−1) isn't settled, since if the localised hole comes out too deep, it comes out too near the valence band. The crossing (0/−2) doesn't depend on that, and lies 1.32 eV above the valence-band top. At the level (−1/−2) the hole is localised on a pair of O that were 2.96 Å apart. Its energy is taken from the orbital that it empties, in the distorted cell with that orbital filled, since r²SCAN would spread it out, and moves with the valence-band top from r²SCAN to HSE06.", "At a charge of −2, its 8 nearest O (at first 2.58 to 2.61 Å away) move about 0.2 Å outwards. At a charge of 0, one O atom nearby moves 1.1 Å, and then has 1 O at 1.48 Å, while one other O atom moves 0.6 Å. At a charge of +1, with one unpaired electron and 89% of the atoms' spin on two O, one O atom nearby moves 1.0 Å towards the site, and then has 1 Mo at 1.82 Å, while 5 other O atoms move 0.5 to 1.0 Å, and two O have formed a bond of 1.33 Å. At a charge of +2, one O atom nearby moves 1.1 Å, and then has 1 O at 1.47 Å, while 4 other O atoms move 0.6 to 1.0 Å, and 4 atoms have between them formed 2 O–O bonds of 1.47 Å. At a charge of +4, one O atom nearby moves 2.8 Å, into the empty site, and then has 2 O at 1.38 to 1.47 Å, while 3 other O atoms move 1.8 to 2.0 Å towards the site, and 4 atoms have between them formed 3 O–O bonds of 1.38 to 1.49 Å. At a charge of −1 the defect has the localised hole. It is shared by two O, which close from 2.96 to 2.32 Å and hold 40% of its orbital each.", "At a charge of −1 the defect can capture an electron from the conduction-band bottom, which frees 3.77 eV. The atoms then move, by 3.9 amu^½ Å in mass-weighted distance, and give 1.37 eV to phonons, so the emission peaks at 2.40 eV. Of that relaxation, 0.36 eV is the correction for the cell's size, mostly for the ions' polarisation beyond it. The motion and its forces are only those within the cell. By the forces that set off that motion, the phonons' mean energy is 63 meV, and so the Huang–Rhys factor is 22. That makes the band 0.69 eV wide at half its height in the cold, and 0.76 eV at 300 K. The two states' parabolas cross 1.1 eV up, which is the classical barrier to capture without light. Any error in HSE06's gap passes into these energies. Stiff modes rule the phonons' mean energy, so the Huang–Rhys factor is a lower bound. The electron is taken from its band's edge, though by this method it first traps itself in this crystal, by 0.76 eV, which would lower the zero-phonon line by as much. In our tests in GaN, this method's emission peaks were 0.15 to 0.9 eV too low.", "At a charge of +4 and +2 at least one starting structure didn't settle, or rearranged the whole cell, and is left out. At a charge of 0 or above, the vacancy's holes can bond the anions around it in many ways. So further starting structures brought those anions together, or moved one towards the empty site. The most promising new structures, if any, were also relaxed in r²SCAN, and count where it finds them clearly lower. A still lower one isn't ruled out. That near the valence-band top, and at so high a charge, (+4/+2) may not lie in the gap at all, given the error of the correction for the cell's size.", "Where this defect's charge is +4, +3, +2 or +1, an atom has left its site, or a carrier lies some way off, so the defect has no clear centre. The size correction's point charge is then put at whichever of several places, among the defect's parts, makes the correction largest. One point charge describes so extended a defect only roughly, so those energies and their levels are less sure.", "With the Fermi level at the valence-band top, Mo on Sr's site and a distant vacancy of Mo together may cost less, so there this vacancy may turn into such a pair. By this method a hole also traps itself in the perfect crystal, by 0.53 eV, so no more than the rest of its depth binds it to the defect.", "These numbers aren't settled, and are only for information. Counted from the valence-band top, the runs put the level (0/−1) at 1.17 eV.", "O₂ is taken as no richer than at 1000 K and 1 bar, and all else is at 0 K. With the Fermi level less than 1.74 eV below the conduction-band bottom its energy is below zero, so it would form until it had pushed the Fermi level back.", "The size correction reaches 2.0 eV, so the energy at a charge of +4 and +3 is less sure. The level (+4/+2) lies inside r²SCAN's own valence band, and would leave the gap if it moved with that edge to HSE06's. The level (+2/+1) lies inside r²SCAN's own valence band, and would leave the gap if it moved with that edge to HSE06's. By this method, the last hole at a charge of +4 and +2 is bound hardly more deeply, if at all, than one that traps itself in the perfect crystal, which gains 0.53 eV with its self-interaction avoided. So it may belong or pass to the host, and those charges may not be stable. The charge −1 is stable by only 0.15 eV, which is within this method's error, so it may not be stable at all. Only the nearest neighbours are listed, so longer bonds may be left out. In such a compound of Mo, HSE06's gap may be too wide as well as too narrow, and the levels' depths err with it. The edges' error also passes into the formation energies of charged states, and of those with a shallow or localised carrier.", "At one or more charges, the potentials at the distant atoms, on which the correction for the supercell's size is aligned, disagree among themselves. So that correction is unusually uncertain there, and the values that it's likeliest to spoil aren't given.", "The remaining notes are on the crystal's structure and ground state.", "Learned potentials relaxed some other structures of this formula and put them higher, and DFT didn't calculate them, so one may still be lower."]}, "run_times": {"this_property": ["Our DFT code, r²SCAN single point (12 atoms, 75 k-points): 3 s on 4 vCPUs (AMD EPYC).", "Our DFT code, HSE06 single point with band energies (12 atoms, 32 k-points, bands at 1 k-point): 15 s on 16 vCPUs (AMD EPYC).", "Our DFT code, r²SCAN single point with band energies (12 atoms, 128 k-points, bands at 4 k-points): 11 s on 4 vCPUs (AMD EPYC).", "Our DFT code, r²SCAN DFPT Γ-point phonons, permittivity and Born charges with their ground state (12 atoms, 75 k-points, further k-points of its own for the field's response): 11 s on 16 vCPUs (AMD EPYC).", "pydefect, finite-size charge corrections, 49 runs: 1 to 5 s each on 4 vCPUs, summing to 1.8 min.", "Its runs, timed or not, include those on the perfect crystal, and any on an element, but not those behind its hull of competing phases."]}}